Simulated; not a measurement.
{"molecule": "[AlF3]2", "what": "The cross section and rate for the ionisation of aluminium trifluoride dimer by electrons, with its polarisability, in the gas", "formula": "Al2F6", "about": "Each species is calculated as one molecule in vacuum, in its lowest form found. Molecules are chosen to fill series, and some have never been made.", "series": ["The ions of the dimer of MF3, in the gas", "The ions of the dimer of AlX3, in the gas"], "method": {"structure": "The lowest form found of the neutral, a singlet, from starts that the learned potential OrbMol-v2 proposed. It was relaxed in ωB97X-D3(BJ), in PySCF.", "cross_section": "The binary-encounter-Bethe (BEB) model of Kim and Rudd (Phys. Rev. A 50, 3954), a formula with no fitted constant, on the binding and kinetic energies of Hartree–Fock orbitals from PySCF 2.15.1. Those are in def2-TZVP. The level with the largest share (100%) of the orbital that ωB97X-D3(BJ)'s ion lacks is moved to ωB97M-V's vertical ionisation energy, as is any that lies above that, and the others keep Hartree–Fock's energies, which are often too deep. The rates depend strongly on those levels, so they're rougher than the peak. It's the total over all the ions that a collision gives, but leaves out excitation followed by autoionisation. Orbitals of like energies are listed together. Atoms beyond Ne have that basis uncontracted, and SBKJC core potentials, after Huo and Kim (Chem. Phys. Lett. 319, 576). Ionisation from those cores is left out.", "on_G₀W₀'s_levels": "The same sum, on ωB97X-D3(BJ)'s orbitals in that basis, with their binding energies from PySCF's G₀W₀ (density-fitted, by analytic continuation), and with no level moved. Each estimates a band of the photoelectron spectrum, without spin–orbit coupling, though beyond about 20 eV a real band often breaks up into satellites. Levels that DFT puts deeper than 40 eV only keep DFT's energies, and are marked so. A level's make-up is Löwdin's, in the free atoms' orbitals.", "dipole_and_polarisability": "ωB97M-V without its VV10 term, in PySCF, with all electrons in x2c-TZVPPall and diffuse functions. The polarisability is the electronic part alone, from the dipole in small static fields."}, "checks_against_measurements": ["On 13 measured peak cross sections of main-group molecules (etchants, CO2 and halides of Si, Ga, Ge and Sn), BEB on Hartree–Fock's levels is off by a mean of 1.54 Å² (20.6%), and it misses the limits that were set beforehand (20% in values, 50% in their differences, and 85% of those with the right sign). Its mean signed error is -9.8%, and its largest is 3.71 Å². Its differences between related molecules are 38% off, and 10 of the 11 that are clearly not zero have the right sign. On those 13, BEB on G₀W₀'s levels is off by 22.7%, and misses the limits too. On 7 more (alcohols, oxides of nitrogen and C2H2), which are too few to judge, the two are off by 12.5% and 20.6%, or 16.1% and 19.5% with a rough value for SiMe4.", "The rates, and the cross sections away from the peak, aren't checked.", "On 240 measured photoelectron bands up to 20 eV, of 50 small closed-shell molecules with no metal (matched in order), G₀W₀ is off by a mean of 0.24 eV (1.6%) and at most 1.0 eV, which passes the limit of 3% that was set beforehand. On 58 measured first bands of closed shells, many with heavy atoms, G₀W₀ is off by a mean of 0.15 eV (1.3%) and at most 0.5 eV, which passes the limit of 3% that was set beforehand. Radicals' aren't checked.", "On 16 measured polarisabilities (of hydrides, halides, three metallocenes and OsO4), ωB97M-V is off by a mean of 0.31 Å³ (3.6%), which passes the limit of 6% that was set beforehand, as do its trends. It had no case like this one, so this counts as unchecked."], "doubts": ["Some of these results are doubtful; see the notes after them."], "vertical_ionisation_energy_eV": {"ωB97M-V": 14.9, "PBE0-D3(BJ)": 14.04, "r²SCAN-D4": 13.27, "B2GP-PLYP-D3(BJ)": 14.92, "CCSD(T)": 15.68}, "Hartree–Fock_orbitals_[binding_eV,kinetic_eV,electrons]": [[17.5, 84.0, 4, "moved to the ionisation energy"], [17.8, 81.1, 10], [18.1, 79.3, 2], [18.7, 82.3, 4], [19.4, 77.9, 4], [19.9, 89.2, 2], [20.4, 84.0, 2], [21.2, 77.1, 2], [21.8, 76.9, 2], [22.8, 72.7, 4], [42.8, 104.0, 8], [45.8, 103.2, 4], [716.2, 1013.4, 12]], "BEB_cross_section_Å²": {"15 eV": 0.00494, "20 eV": 0.586, "30 eV": 3.34, "50 eV": 6.65, "70 eV": 8.19, "100 eV": 9.0, "200 eV": 8.49, "500 eV": 5.72, "1000 eV": 3.67}, "its_peak": {"eV": 121, "Å²": 9.11}, "BEB_rate_coefficient_for_Maxwellian_electrons_m³_per_s": {"kT = 2 eV": {"value": 1e-17, "with_the_methods'_highest_and_lowest_ionisation_energies": [8.2e-18, 2e-17]}, "kT = 3 eV": {"value": 2.2e-16, "with_the_methods'_highest_and_lowest_ionisation_energies": [2e-16, 3.2e-16]}, "kT = 5 eV": {"value": 3.2e-15, "with_the_methods'_highest_and_lowest_ionisation_energies": [3e-15, 3.9e-15]}, "kT = 10 eV": {"value": 3.1e-14, "with_the_methods'_highest_and_lowest_ionisation_energies": [3e-14, 3.4e-14]}}, "on_G₀W₀'s_levels": {"G₀W₀_levels_[binding_eV,kinetic_eV,electrons,make-up]": [[15.8, 84.6, 8, "99% F 2p"], [16.2, 80.1, 8, "94% F 2p"], [16.9, 84.2, 4, "98% F 2p"], [17.7, 78.7, 4, "92% F 2p"], [18.0, 87.9, 4, "99% F 2p"], [19.0, 75.6, 2, "92% F 2p"], [19.8, 77.3, 2, "93% F 2p"], [20.7, 72.3, 4, "88% F 2p"], [37.2, 104.7, 8, "89% F 2s"], [39.3, 107.6, 2, "92% F 2s"], [40.2, 99.6, 2, "82% F 2s"], [674.4, 1012.9, 12, "100% F 1s", "DFT's"]], "BEB_cross_section_Å²": {"20 eV": 1.1, "30 eV": 4.36, "50 eV": 8.01, "70 eV": 9.62, "100 eV": 10.4, "200 eV": 9.63, "500 eV": 6.41, "1000 eV": 4.09}, "its_peak": {"eV": 114, "Å²": 10.5}, "BEB_rate_coefficient_for_Maxwellian_electrons_m³_per_s": {"kT = 2 eV": 1.7e-17, "kT = 3 eV": 3.5e-16, "kT = 5 eV": 4.6e-15, "kT = 10 eV": 4.1e-14}, "agreement": "Its first level, at 15.63 eV, is 5% above ωB97M-V's vertical ionisation energy. Its peak is 15% above that on Hartree–Fock's levels, and its rate at kT = 3 eV is 57% above theirs."}, "in_ωB97M-V": {"dipole_moment_D": 0.01, "mean_polarisability_Å³": 5.82}, "atoms_in_ωB97X-D3(BJ)_Å": "Al 0.000 0.000 0.000; F 0.510 0.709 1.382; F -1.237 -1.265 0.346; F 0.994 -0.478 -1.206; Al -2.684 -0.421 -0.322; F -3.683 0.053 0.881; F -1.447 0.846 -0.665; F -3.187 -1.132 -1.705", "notes_on_the_results": {"doubts": ["ωB97M-V is 0.77 eV from CCSD(T) for the vertical ionisation energy, so the main value is unsure."]}, "run_times": ["ωB97X-D3(BJ) relaxations of a neutral species, with its vibrations, and its single points in four functionals and with spin–orbit coupling, and its ions at that structure, its Hartree–Fock orbitals and its dipole in small fields, in PySCF (8 atoms): 420 s on 8 vCPUs (AMD EPYC).", "ωB97X-D3(BJ) single points of a neutral and its cation, with the neutral's Hartree–Fock orbitals and G0W0 levels, in PySCF (8 atoms): 88 s on 4 vCPUs (Intel Xeon)."]}